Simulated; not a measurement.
{"formula": "Ba2CaPuO6", "space_group": "C2/m", "property": "relaxed structure and formation energy", "method": {"name": "r²SCAN+U (U = 1 eV on Pu)", "program": "dft", "known_error": "On 18 oxides and halides of Np and Pu in our tests, each left out of the fit of its elements' energies, it missed measured formation enthalpies by 0.04 eV per atom on average, but, partly against estimated enthalpies, it put some halides 0.05 to 0.27 too low."}, "notes": ["A learned potential took the relaxation's first steps, and DFT finished it. No distortion of lower symmetry was looked for, except any that an order of spins or orbitals brings, so the crystal may be unstable against one.", "The values with spin–orbit coupling rest on a further run, with no atom moved and the spins started along c. All the others leave it out.", "The hull is built from a list of measured and predicted phases of these elements, in the same method. Most of those were relaxed by a learned potential and then loosely by DFT, which in a few left the potential's cell as it was.", "The energies of the metals with a U, and of O₂, F₂ and Cl₂, each have a shift that is fitted to measured formation enthalpies.", "The density takes Pu's mass number as 244.", "A label such as O1 counts that element's sites, in the structure's order.", "The formation energy is relative to bcc Ba, fcc Ca, Pu's fitted energy and O₂'s fitted energy.", "The moments on plutonium are the spins alone, without the orbital moment, which opposes the spin and is usually as large or larger. The real moments on plutonium, and their order, may be quite different, or they may vanish.", "Plutonium has no stable isotope, so this crystal is radioactive.", "Its gap is called direct or indirect in the zone of the magnetic cell, which is twice as large as the crystal's primitive cell and folds its bands.", "The formation energy isn't corrected for spin–orbit coupling.", "In our tests on NpO₂ and PuO₂, the gap in r²SCAN+U was 0.9 to 1.4 eV too narrow (against the measured gaps in McCleskey et al., J. Appl. Phys. 113, 013515, 2013).", "r²SCAN+U can choose the wrong magnetic order, or give one to a crystal that really has none."], "caution": "Some of these results are doubtful; see the notes after them.", "values": {"formation_energy_eV_per_atom": -3.133, "energy_above_hull_meV_per_atom": 0, "band_gap_eV": 1.34, "gap_is_direct": false, "least_direct_gap_eV": 1.4, "density_g_per_cm3": 6.75, "volume_Å3_per_atom": 16.1, "magnetic_order": "antiferromagnetic", "kind_of_order_is_decided_in_this_method": true, "net_moment_μB_per_formula_unit": 0.0, "band_gap_with_spin_orbit_eV": 2.01, "dimensions_of_bonding": 3, "is_polar": false, "nearest_neighbours_Å": {"Pu–O": 2.06, "Ca–O": 2.31, "Ba–O": 2.7}, "neighbours": {"Ba": "11 O at 2.70 to 3.32 Å [1 more O at 3.48 Å]", "Ca": "6 O (4 at 2.31 and 2 at 2.32 Å) [CaO₆ octahedron]", "Pu": "6 O (2 at 2.06 and 4 at 2.07 Å) [PuO₆ octahedron]", "O1": "1 Pu at 2.06 Å, 1 Ca at 2.32 Å and 3 Ba (1 at 2.70 and 2 at 3.07 Å)", "O2": "1 Pu at 2.07 Å, 1 Ca at 2.31 Å and 4 Ba (2 at 2.80 to 2.81 and 2 at 3.31 to 3.32 Å)"}, "shortest_distances_of_other_pairs_Å": {"Ba–Ca": 3.71, "Ba–Pu": 3.72}, "lowest_mixture_of_other_formulas": [{"formula": "Ba2PuO5", "space_group": "C2/c", "share_of_atoms": 0.8, "formation_energy_eV_per_atom": -3.037, "structure_is_from": "Alexandria"}, {"formula": "CaO", "space_group": "Fm-3m", "share_of_atoms": 0.2, "formation_energy_eV_per_atom": -3.293, "structure_is_from": "the Materials Project"}], "energy_above_that_mixture_meV_per_atom": -45}, "measured": ["Measured on Ba2CaPuO6 (phase not stated): formation enthalpy -3067.5 kJ/mol (single crystal, 298.15 K)."], "structure": {"cell": {"a": 10.586, "b": 6.067, "c": 6.169, "beta": 125.64}, "sites": [["Ba", "4i", 0.2509, 0, 0.7564], ["Ca", "2a", 0, 0, 0], ["Pu", "2d", 0, 0.5, 0.5], ["O", "4i", 0.2652, 0, 0.3343], ["O", "8j", 0.0391, 0.2629, 0.7736]], "relaxed_in": "r²SCAN+U (U = 1 eV on Pu)", "before_relaxation": {"source": "a calculated one from the Alexandria database", "space_group": "I4/m", "cell": {"a": 6.127, "c": 8.81}, "sites": [["Ba", "4d", 0, 0.5, 0.25], ["Ca", "2a", 0, 0, 0], ["Pu", "2b", 0, 0, 0.5], ["O", "4e", 0, 0, 0.264], ["O", "8h", 0.2158, 0.315, 0]]}}, "notes_on_the_results": {"notes": ["The crystal's relaxation began in space group I4/m with 10 atoms in the primitive cell, and didn't keep that symmetry.", "Through its 11 O, Ba shares faces with 4 Ba, 3 Ca and 3 Pu, edges with 2 Ba, 1 Ca and 1 Pu, and corners with 10 Ba. Through its 6 O, Ca shares faces with 6 Ba, edges with 2 Ba, and corners with 6 Pu. Through its 6 O, Pu shares faces with 6 Ba, edges with 2 Ba, and corners with 6 Ca.", "Another structure of this formula, one built by analogy with a form of Ba₂CaUO₆, in space group P2_1/c, lies 1 meV per atom above the crystal, which counts as a tie, and has nearly the same volume.", "Occupations of the f shells' natural orbitals, out of 1 for each spin, with U = 1 eV on Pu: Pu, majority 0.99, 0.98, 0.48 × 2, 0.34, 0.19, 0.18 and minority 0.27 × 3, 0.14 × 2, 0.09, 0.00. These 5f orbitals are found without spin–orbit coupling, which would mix them, so the real states are combinations of them.", "The electrons with a U may settle in several states, and this is the lowest that a search found in this cell. The orbitals with a U have less symmetry than the starting structure, and the atoms were free to follow. An order of f orbitals can distort a crystal far more here than it really does.", "Spin–orbit coupling takes its largest spin moment from 2.12 to 0.03 μB.", "A run with spin–orbit coupling can settle in several states, so it was started both afresh and from the saved density of a run without the coupling. A further start, from very small moments on Pu, ended 35 meV per Pu atom below the lower of those, which had a gap of 1.22 eV. So that further start gives the values with the coupling. In the state that is given, Pu's spin density nearly cancels within the atom, so its moment may exist only without the coupling. These starts can't rule out a still lower state. Each run that read the density was on the DFT code, and its time includes a repeat of the run that saved it."]}, "run_times": {"relaxation_and_ground_state": ["The learned potential PET-OMat, first guess at the structure, which DFT may not use (10 atoms): 9 s on 4 vCPUs (AMD EPYC).", "r²SCAN+U single point, 15 runs: from 10 s (10 atoms, 48 k-points, light settings) to 3.0 min (10 atoms, 4×4×4 k-mesh, spin-polarised) on 4 vCPUs, summing to 15 min.", "r²SCAN+U single point, 6 runs (spin-polarised): from 14 s to 33 s (both of those: 20 atoms, 24 k-points, light settings) on 16 vCPUs, summing to 2.3 min.", "r²SCAN+U search for the lowest filling of the orbitals, 3 runs (spin-polarised, light settings): from 50 s (10 atoms, 3×3×3 k-mesh) to 1.9 min (10 atoms, 16 k-points) on 4 vCPUs (Intel Xeon), summing to 3.9 min.", "r²SCAN+U relaxation (10 atoms, 4×4×4 k-mesh, spin-polarised, 13 steps): 7.4 min on 4 vCPUs (Intel Xeon).", "r²SCAN+U relaxation, 4 runs (spin-polarised): from 47 s (10 atoms, 4×4×4 k-mesh, 5 steps) to 85 s (10 atoms, 60 k-points, 8 steps) on 16 vCPUs (AMD EPYC), summing to 4.3 min.", "r²SCAN+U single point with band energies, 3 runs (20 atoms, spin-polarised): from 14 s (24 k-points, bands at 15 k-points) to 2.9 min (108 k-points, bands at 145 k-points) on 16 vCPUs, summing to 3.8 min.", "r²SCAN+U+SOC single point with band energies, 2 runs (20 atoms, 24 k-points): 3.1 min (bands at 15 k-points) and 12 min (with a search for the band edges over many further k-points) on 16 vCPUs.", "r²SCAN+U+SOC single point with band energies, 3 runs (20 atoms, 24 k-points): from 21 min (bands at 15 k-points) to 44 min (with a search for the band edges over many further k-points) on 4 vCPUs (Intel Xeon), summing to 1.8 h.", "Together these used 16 vCPU-hours."]}}